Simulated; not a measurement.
{"formula": "La2CoGaO6", "space_group": "R-3", "property": "dielectric response", "method": {"name": "r²SCAN+U (U = 2.3 eV on Co) perturbation theory, at 0 K", "program": "dft", "known_error": "In our tests against measurements, in r²SCAN without a U, electronic permittivities over 5, in transition metals' compounds, were typically 16% too high (12 crystals), and static ones from 20 to 40 were 16% off (20, mostly measured at room temperature)."}, "notes": ["The indices and the reflectance, at normal incidence, hold well below the gap and above the vibrations, and the polarisability is by Clausius and Mossotti's relation. A single permittivity is a mean over directions, and the single index and the reflectance follow from the mean electronic permittivity. The principal indices are listed lowest first, and the birefringence is their spread.", "Tensors have x along a and y in the plane of a and b, and a Born tensor is that of the atom at its site's listed position, with a row for each direction of the field.", "The listed frequencies are harmonic, at Γ and transverse, with each degenerate set given once. Stability away from Γ wasn't calculated.", "The remaining notes are on the crystal's structure and ground state.", "In a compound of low-spin Fe, Co or Ni without moments, the gap in r²SCAN+U can be too wide as well as too narrow."], "caution": "Some of these results are doubtful; see the notes after them.", "values": {"static_permittivity": 24.5, "electronic_permittivity": 5.53, "ionic_permittivity": 19.0, "refractive_index": 2.35, "principal_refractive_indices": [2.322, 2.367, 2.367], "birefringence": 0.045, "reflectance_below_the_gap": 0.163, "electronic_polarisability_Å3_per_formula_unit": 16.3, "static_permittivity_tensor": [[22.4, 0, 0], [0, 22.4, 0], [0, 0, 28.7]], "electronic_permittivity_tensor": [[5.6, 0, 0], [0, 5.6, 0], [0, 0, 5.39]], "born_charges_e": [{"site": "La", "mean": 4.35, "tensor": [[4.48, 0.07, 0], [-0.07, 4.48, 0], [0, 0, 4.1]]}, {"site": "Co", "mean": 2.38, "tensor": [[2.43, 0.04, 0], [-0.04, 2.43, 0], [0, 0, 2.27]]}, {"site": "Ga", "mean": 3.92, "tensor": [[3.96, -0.24, 0], [0.24, 3.96, 0], [0, 0, 3.85]]}, {"site": "O", "mean": -2.5, "tensor": [[-2.58, -0.25, 0.39], [-0.27, -2.53, 0.28], [0.39, 0.3, -2.38]]}], "infrared_active_frequencies_cm-1": [141, 168, 261, 272, 299, 373, 395, 411, 573, 598], "permittivity_that_each_adds": [5.47, 5.65, 1.32, 1.66, 2.02, 0.22, 0.02, 1.64, 0.41, 0.55], "other_optical_frequencies_cm-1": [57, 129, 165, 251, 374, 430, 537, 732], "highest_polar_longitudinal_frequency_cm-1": 686}, "structure": {"cell": {"a": 5.466, "c": 13.174}, "sites": [["La", "6c", 0, 0, 0.2495], ["Co", "3a", 0, 0, 0], ["Ga", "3b", 0, 0, 0.5], ["O", "18f", 0.0041, 0.4488, 0.7493]], "relaxed_in": "r²SCAN+U (U = 2.3 eV on Co)", "starting_structure": "a calculated one from the Materials Project"}, "ground_state": {"method": "r²SCAN+U", "program": "dft", "energy_above_hull_meV_per_atom": 0, "magnetic_order": "none"}, "notes_on_the_results": {"notes": ["The k-mesh may be coarse for the vibrations. It wasn't refined further, since a small error in their forces would change the static permittivity by under 4%.", "Of the 19.0 that the ions add to the mean permittivity, 5.65 comes from the vibration at 168 cm⁻¹ (kinetic energy 42% La, 26% O, 17% Ga and 15% Co), 5.47 from that at 141 cm⁻¹ (44% La, 32% O, 14% Co and 10% Ga) and 2.02 from that at 299 cm⁻¹ (48% O, 36% Ga and 15% Co). The polar vibrations' mean frequency, weighted by what each adds and taken over inverse squares, is 185 cm⁻¹.", "The lowest optical vibration's kinetic energy is 87% O and 13% La, and the highest one's 100% O.", "The structure's symmetry forbids piezoelectricity."]}, "run_times": {"this_property": ["r²SCAN+U DFPT Γ-point phonons, permittivity and Born charges with their ground state (10 atoms, 5×5×5 k-mesh, further k-points of its own for the field's response): 28 s on 16 vCPUs (AMD EPYC)."]}}